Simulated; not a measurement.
{"formula": "MgFeScO4", "space_group": "Imma", "property": "band gap", "method": {"name": "HSE06, without phonons or spin–orbit coupling", "program": "dft", "known_error": "In our tests on 44 magnetic insulators of 3d metals, HSE06 missed the measured gap, mostly an edge of absorption, by 0.7 eV on average, and was usually too wide."}, "notes": ["Whether the gap is direct is judged in the zone of the magnetic cell, which is twice as large as the crystal's primitive cell and folds its bands.", "Excitations within a partly filled d shell can absorb light far below this gap.", "The remaining notes are on the crystal's structure and ground state.", "r²SCAN+U can choose the wrong magnetic order, or give one to a crystal that really has none."], "values": {"band_gap_eV": 4.24, "gap_type": "direct", "least_direct_gap_eV": 4.24, "sizes_of_the_largest_moments_within_atomic_spheres_μB": {"Fe": 3.89, "O": 0.15}}, "structure": {"cell": {"a": 5.992, "b": 6.113, "c": 8.516}, "sites": [["Mg", "4c", 0.25, 0.25, 0.25], ["Fe", "4e", 0, 0.25, 0.6292], ["Sc", "4a", 0, 0, 0], ["O", "8h", 0, 0.0095, 0.2456], ["O", "8i", 0.2401, 0.25, 0.0045]], "relaxed_in": "r²SCAN+U (U = 2.5 eV on Fe)", "starting_structure": "a calculated one from the Alexandria database"}, "ground_state": {"method": "r²SCAN+U", "program": "dft", "energy_above_hull_meV_per_atom": 48, "band_gap_eV": 3.15, "magnetic_order": "antiferromagnetic"}, "run_times": {"this_property": ["HSE06 single point with band energies (28 atoms, 24 k-points, bands at 4 k-points, spin-polarised): 88 s on 16 vCPUs (AMD EPYC)."]}}